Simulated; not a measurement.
{"property": "adsorption energy", "adsorbate": "HF", "adsorbate_name": "hydrogen fluoride", "adsorbate_formula": "HF", "surface": "bare W(110)", "series": ["Adsorption of the hydrides of C, N, O and F on bare W(110), changing the element", "Adsorption of the hydrogen halides on bare W(110), changing the halogen", "Adsorption of fluorinating gases on bare W(110), changing the gas", "Adsorption of HF on the close-packed faces of bare metals, changing the metal", "Adsorption of HF on the metals, nitrides and oxides that meet in selective deposition, changing the surface"], "definition": "The energy of the slab with one adsorbate, less those of the relaxed clean slab and the free adsorbate, so that a negative one means binding. It has no zero-point, thermal or spin–orbit term.", "method": "Plane-wave PAW DFT in our DFT code, with a dipole correction and Gaussian smearing of 0.2 eV, extrapolated to none. r²SCAN+rVV10 relaxed the slabs at a cutoff of 570 eV with a Γ-centred 3×3 mesh. rev-vdW-DF2, vdW-DF2 and RPBE each relaxed the lowest structure and its references again, with no search of its own (so a looser form may be lower in it) and with the slab scaled to its own lattice, at 510 eV (570 for vdW-DF2). VASP 6.6.1 repeated the main single points at 600 eV, from two starts of the spins and with a free moment. In at least one of VASP's single points the second start didn't finish, so the first was taken. The free adsorbate is in a box, at Γ with 0.01 eV of smearing. Our DFT code's cutoffs are the middle of a smooth edge, and its single points have its search for lower electronic states. The slab's runs have no spin.", "slab": "The slab was cut from the bulk crystal, with 4 atomic layers. The lowest 2 are held at the bulk's places. Its cell has 64 W, and one adsorbate on one side, which is 0.88 per nm².", "search": "The learned potential PET-MAD with D3 and another learned potential proposed poses from 208 starts and 24 further moves. DFT took a few steps in 12 trials, and went on to relax 6. The search was for the whole molecule, and didn't look for its reactions, whose products may lie much lower. Starts were put in contact, so a barrier may lie between the gas and a structure here.", "known_errors": "Against 16 measured energies of NH₃ and small organic molecules on Cu, Ag, Au and Pt, r²SCAN+rVV10 failed our check. It missed them by 0.22 eV on average (31% of their mean), always binding too strongly, and changes between like cases by 0.22 eV (42%). The other methods' errors in the energies were 11% in rev-vdW-DF2, 34% in vdW-DF2 and 55% in RPBE (4 cases). None of those adsorbates had F. Against the RPA on its own structures, on Cu, Ru, Mo and TiN, r²SCAN+rVV10 bound molecules more strongly by 0.42 eV on average (44%, in 38 cases), and atoms and radicals by 0.45 eV (12%, in 17). rev-vdW-DF2 did so by 21% and 13%. In 70 random cases, two searches that were at least as thorough as this one differed by over 0.05 eV in five (by up to 1.2 eV, or about 50%), and in a sixth only one of them found a minimum with the molecule whole. So a lower structure is missed in a few per cent or more. In 25 cases, 1.3 to 2 times the area moved the energy by 0.02 eV on average (1%), and 0.19 at most. On ten metallic faces two more held layers moved CO's and O's energies by 0.06 eV on average (2%), and by 0.13 at most.", "adsorption_energy_eV": {"r²SCAN+rVV10": -0.41, "rev-vdW-DF2": -0.31, "vdW-DF2": -0.2, "RPBE": -0.1, "r²SCAN+rVV10 in VASP": -0.42}, "agreement": "The 4 functionals agree on the sign. They span 0.31 eV, or 76% of r²SCAN+rVV10's value.", "lower_product_from_another_start": {"about": "So in r²SCAN+rVV10 the whole adsorbate is at best metastable. The barrier to this wasn't calculated and may be high, and other products may lie lower.", "binding": "It is split into F (bonded to the surface's W) and H (bonded to the surface's W). Within the adsorbate 1 F–H bond opened.", "energy_from_the_same_zero_eV": {"r²SCAN+rVV10": -2.18, "rev-vdW-DF2": -1.86, "vdW-DF2": -1.78, "RPBE": -1.45}}, "in_r²SCAN+rVV10": {"geometry": {"about": "A bond here is a distance within 0.4 Å of the sum of two covalent radii, or 0.3 Å with H.", "binding": "Its F is bonded to 1 W of the surface.", "bonds_to_the_surface": {"adsorbate F to surface W": {"ang": [2.38], "bond_index_ICOBI": [0.16]}}, "height_of_its_lowest_F_over_the_outermost_W_ang": 2.42, "its_most_changed_bonds_free_and_adsorbed_ang": {"F–H": [[0.921, 0.957]]}, "largest_move_in_the_slab_but_for_H_ang": {"W": 0.05}, "shortest_distance_to_its_periodic_images_ang": 10.42}, "parts_of_the_energy_eV": {"straining_the_slab": 0.03, "straining_the_adsorbate": 0.04, "joining_the_two_in_those_shapes": -0.48}, "rVV10's_term_within_the_whole_eV": -0.11, "bader_charges_e": {"net_on_the_adsorbate's_atoms": -0.09, "at_its_closest_bonds_before_and_after": {"adsorbate F": [-0.72, -0.77], "surface W": [-0.06, 0.12]}}, "dipole_of_the_free_adsorbate_debye": 1.79, "work_function_clean_and_covered_eV": [4.99, 4.91], "d_band_centre_of_the_clean_site_from_the_fermi_level_eV": {"W": 0.0}, "vibrations": {"about": "Harmonic and unscaled. The slab is fixed. Modes against the surface are rough, and those under 100 cm⁻¹ aren't listed.", "free_per_cm": [4092], "adsorbed_per_cm": [3318, 538, 178, 160], "change_of_zero_point_energy_on_adsorption_eV": 0.02}, "other_relaxed_structures": [{"binding": "Its F is bonded to 1 W of the surface.", "closest_bonds": ["adsorbate F to surface W, 2.42 Å"], "energy_from_the_same_zero_eV": -0.37}], "structure": {"about": "In Å, from the slab's nearest atom, with z along the outward normal.", "cell_ang": [[10.951, 0.0, 0.0], [-3.65, 10.325, 0.0], [0.0, 0.0, 24.0]], "adsorbate": ["F 0.15 0.23 2.36", "H 0.67 1.01 2.16"], "nearest_atoms_of_the_slab": ["W 0.00 0.00 0.00", "W 1.84 2.60 -0.05", "W -0.90 2.60 -0.06", "W 2.76 0.02 -0.06", "W -2.74 0.00 -0.07", "W 0.92 -2.59 -0.07", "W -1.83 -2.59 -0.06", "W 0.91 1.29 -2.21", "W 0.92 5.17 -0.05", "W 4.57 2.59 -0.05"]}}, "as_the_other_functionals_relaxed_it": {"rev-vdW-DF2": {"lattice_longer_by_percent": 0.3, "bond_from_its_F_to_W_ang": 2.44}, "vdW-DF2": {"lattice_longer_by_percent": 2.7, "binding": "Its F is near enough to the surface's W for a long or partial bond.", "distance_from_its_F_to_W_ang": 2.68}, "RPBE": {"lattice_longer_by_percent": 1.1, "binding": "No atom of it is within bonding distance of the surface, and it has no ordinary hydrogen bond.", "distance_from_its_H_to_W_ang": 3.01}}, "orbital_levels_from_the_vacuum_eV": {"about": "An empty level within 1.2 eV of the vacuum is left out.", "r²SCAN+rVV10": {"free_adsorbate": {"highest_filled": -10.07}}}, "runs_below": "They are those on the slab with its adsorbate, and any that ran out of memory. The references' had like inputs, and are left out with their warnings. The first steps were stopped after six on purpose, which our DFT code can call a failure.", "run_times": ["relaxations with a learned potential, and not DFT (66 atoms): 16 s on one shared H100.", "search for poses with the learned potential PET-MAD-S 1.6.0 and D3 (66 atoms): 557 s on 16 vCPUs (AMD EPYC).", "r²SCAN+rVV10 first steps from several poses in our DFT code, 4 runs (66 atoms): 349 to 1,765 s each on 8 vCPUs (AMD EPYC).", "r²SCAN+rVV10 relaxation in our DFT code, 3 runs (66 atoms): 396 to 598 s each on 8 vCPUs (AMD EPYC).", "r²SCAN+rVV10 forces at displaced structures, for vibrations, in our DFT code (66 atoms): 1,134 s on 8 vCPUs (AMD EPYC).", "r²SCAN+rVV10 single point in our DFT code, 3 runs (66 atoms): 404 to 769 s each on 8 vCPUs (AMD EPYC).", "rev-vdW-DF2 relaxation in our DFT code, 2 runs (66 atoms): 272 to 378 s each on 8 vCPUs (AMD EPYC).", "rev-vdW-DF2 single point in our DFT code, 2 runs (66 atoms): 72 to 133 s each on 8 vCPUs (AMD EPYC, Intel Xeon).", "vdW-DF2 relaxation in our DFT code, 2 runs (66 atoms): 276 to 401 s each on 8 vCPUs (AMD EPYC).", "vdW-DF2 single point in our DFT code, 2 runs (66 atoms): 108 to 170 s each on 8 vCPUs (AMD EPYC, Intel Xeon).", "RPBE relaxation in our DFT code, 2 runs (66 atoms): 171 to 528 s each on 8 vCPUs (AMD EPYC).", "RPBE single point in our DFT code, 2 runs (66 atoms): 82 to 131 s each on 8 vCPUs (AMD EPYC, Intel Xeon)."]}